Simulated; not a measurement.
{"formula": "Rb2TcCl6", "space_group": "Fm-3m", "property": "effective masses", "method": {"name": "r²SCAN+rVV10 without spin–orbit coupling or phonons, as the bare bands' conductivity masses, averaged over each edge's carriers at 300 K", "program": "The DFT code and BoltzTraP2 26.3.1", "known_error": "We have no test on magnets, whose masses depend strongly on the functional."}, "notes": ["The distance to the next band is the least at one k-point, among the states within 0.1 eV of the edge.", "The masses are averaged over magnetic domains.", "The moments are held in their order, which a real crystal may have lost at 300 K. Another order, even of nearly the same energy, can halve or double a heavy mass.", "The remaining notes are on the crystal's structure and ground state.", "Without a U, the gap in r²SCAN+rVV10 of a compound with moments on an open d shell can be several times too narrow.", "r²SCAN+rVV10 can choose the wrong magnetic order, or give one to a crystal that really has none."], "structure": {"cell": {"a": 9.867}, "sites": [["Rb", "8c", 0.25, 0.25, 0.25], ["Tc", "4a", 0, 0, 0], ["Cl", "24e", 0.2394, 0, 0]], "relaxed_in": "r²SCAN+rVV10", "starting_structure": "a calculated one from the Materials Project"}, "values": {"electron_mass_mₑ": 2.3, "electron_density_of_states_mass_mₑ": 3.3, "effective_density_of_conduction_states_at_300_K_per_cm3": 1.5e+20, "distance_to_the_next_conduction_band_of_its_spin_eV": 0.11, "hole_mass_mₑ": 2.5, "hole_density_of_states_mass_mₑ": 3.6, "effective_density_of_valence_states_at_300_K_per_cm3": 1.7e+20, "distance_to_the_next_valence_band_of_its_spin_eV": 0.14}, "ground_state": {"method": "r²SCAN+rVV10", "program": "dft", "energy_above_hull_meV_per_atom": 0, "magnetic_order": "antiferromagnetic"}, "notes_on_the_results": {"notes": ["The magnetic cell is twice as large as the crystal's primitive cell. That folds the bands, so the next band can be the same one, brought from another wavevector."]}, "run_times": {"this_property": ["r²SCAN+rVV10 single point with band energies, 5 runs (18 atoms, 108 k-points, spin-polarised): from 12 s (bands at 20 k-points) to 54 s (bands at 110 k-points) on 16 vCPUs, summing to 3.5 min.", "BoltzTraP2, band interpolation and Boltzmann transport (18 atoms, 12 bands, 209 irreducible k-points): 4 s on 4 vCPUs (Intel Xeon).", "Together these used 55 vCPU-minutes."]}}